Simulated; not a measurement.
{"formula": "Hf4Fe7Ge6", "space_group": "Im-3m", "property": "Bader charges", "method": {"name": "r²SCAN, with Bader's analysis of the density", "program": "our DFT code", "known_error": "In our tests on over 100 crystals, our DFT code's and VASP's mean charges of an element differed by 0.01 e in the median, and by about 0.3 e at most, in perchlorates, where our DFT code's match a calculation with all the electrons."}, "notes": ["Sites are numbered by element in the order of the structure's list, and are given only where an element's atoms differ by 0.05 e or more.", "A Bader charge is not an oxidation state: in a salt it's usually smaller, and in an alloy it also counts how the atoms share the space.", "Our own script averages the atoms' charges, and gives any maximum of the density on a bond between two like atoms of a non-metal or metalloid to those atoms.", "Electrons between the atoms, as in an electride, count as an atom's unless the density has a maximum there.", "The values leave out spin–orbit coupling.", "The remaining notes are on the crystal's structure and ground state.", "r²SCAN puts the magnetic metals Cr, Fe and Co too low in energy beside many of their compounds, so one that has been made can seem unstable, most of all where that element is among its competing phases.", "r²SCAN can give a metal moments that are too large, or that the real one lacks, and can choose the wrong order."], "caution": "The crystal's structure or ground state is in some doubt; see the notes after the results.", "values": {"mean_charges_e": {"Hf": 1.57, "Fe": -0.18, "Ge": -0.83}, "charges_of_unlike_sites_e": {"Fe1": 0.05, "Fe2": -0.22}, "mean_basin_volumes_Å3": {"Hf": 13.5, "Fe": 12.9, "Ge": 17.5}}, "structure": {"cell": {"a": 7.928}, "sites": [["Hf", "8c", 0.25, 0.25, 0.25], ["Fe", "2a", 0, 0, 0], ["Fe", "12d", 0.25, 0, 0.5], ["Ge", "12e", 0.3127, 0, 0]], "relaxed_in": "r²SCAN", "starting_structure": "a calculated one from the Alexandria database"}, "ground_state": {"method": "r²SCAN", "program": "our DFT code", "energy_above_hull_meV_per_atom": 71, "magnetic_order": "antiferromagnetic", "kind_of_order_is_decided_in_this_method": false}, "notes_on_the_results": {"notes": ["The remaining notes are on the crystal's structure and ground state.", "The magnetic order is undecided, since the lowest states are too close to rank with confidence.", "A non-collinear magnetic order, of which none was calculated, is likely to be lower.", "In its magnetic order, a distortion strains the crystal by up to 0.4% and shifts atoms by up to 0.02 Å, which is averaged out in the structure that is given."]}, "run_times": {"this_property": ["Our DFT code, r²SCAN single point with Bader charges, with its SCF unconverged (34 atoms, 256 k-points, spin-polarised): 14 min on 16 vCPUs (AMD EPYC).", "Our DFT code, r²SCAN single point with Bader charges (34 atoms, 256 k-points, spin-polarised): 38 min on 32 vCPUs (Intel Xeon).", "Together these used 24 vCPU-hours."]}}